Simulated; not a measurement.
{"formula": "CsRbCo2Cl8", "space_group": "P-1", "property": "magnetic ordering temperature, exchange couplings and magnons", "method": {"name": "r²SCAN+U+rVV10 (U = 2.3 eV on Co) fit to collinear orders' energies, with a classical Monte Carlo", "program": "The DFT code and UppASD 6.0.2", "known_error": "On oxides and fluorides with a U it was mostly too low, and came within a quarter of the measured ordering temperature for 7 of 9 in our first test but only 1 of 11 in a second, where it gave 0.1 to 2 times the measured one, and it was far too high for a ferromagnetic iodide."}, "notes": ["The couplings are from the energies of collinear orders, with the relaxed crystal held. 22 runs were made, in cells of up to 48 atoms. The k-meshes have 8 to 18 points.", "The magnons are from linear spin-wave theory without anisotropy.", "The Curie–Weiss temperature is much rougher than an ordering temperature, and can have the wrong sign where couplings compete.", "A coupling's neighbours are the number of such pairs that an atom of its first site has, on average.", "With the same couplings, quantum spins S would have mean-field and Curie–Weiss temperatures (S + 1)/S times as large as these classical ones.", "With a U the couplings and magnons may still be too strong. Classical spins order too low, which can hide that in the temperature.", "The remaining notes are on the crystal's structure and ground state.", "In our tests on five chlorides and bromides, the gap in r²SCAN with a U was up to 1.5 eV too narrow.", "r²SCAN+U+rVV10 can choose the wrong magnetic order, or give one to a crystal that really has none.", "With a U, an order of the d orbitals can distort a crystal far more than it really does."], "structure": {"cell": {"a": 6.659, "b": 6.789, "c": 9.987, "alpha": 71.22, "beta": 70.89, "gamma": 61.11}, "sites": [["Cs", "1a", 0, 0, 0], ["Rb", "1h", 0.5, 0.5, 0.5], ["Co", "2i", 0.2651, 0.2552, 0.2257], ["Cl", "2i", 0.0163, 0.439, 0.6962], ["Cl", "2i", 0.1656, 0.9694, 0.3101], ["Cl", "2i", 0.3326, 0.34, 0.9908], ["Cl", "2i", 0.427, 0.8544, 0.6892]], "relaxed_in": "r²SCAN+U+rVV10 (U = 2.3 eV on Co)", "starting_structure": "a calculated one from the Alexandria database"}, "values": {"neel_temperature_K": 9.1, "mean_field_temperature_K": 16, "curie_weiss_temperature_K": -20, "model_keeps_the_order": true, "magnon_bandwidth_meV": 2.8, "fastest_magnon_speed_km_per_s": 2.0, "slowest_magnon_speed_km_per_s": 0.5, "mean_spins_with_what_they_induce_μB": {"Co": 4.0}, "chief_couplings": [{"pair": "Co–Co", "distance_Å": 5.69, "neighbours": 1, "spins": "parallel", "J_meV": 0.19}, {"pair": "Co–Co", "distance_Å": 5.69, "neighbours": 1, "spins": "parallel", "J_meV": 0.16}, {"pair": "Co–Co", "distance_Å": 5.77, "neighbours": 1, "spins": "opposed", "J_meV": 0.04}, {"pair": "Co–Co", "distance_Å": 6.35, "neighbours": 1, "spins": "opposed", "J_meV": -0.07}, {"pair": "Co–Co", "distance_Å": 6.43, "neighbours": 1, "spins": "parallel", "J_meV": 0.11}, {"pair": "Co–Co", "distance_Å": 6.43, "neighbours": 1, "spins": "parallel", "J_meV": -0.03}, {"pair": "Co–Co", "distance_Å": 6.66, "neighbours": 2, "spins": "opposed", "J_meV": -1.28}, {"pair": "Co–Co", "distance_Å": 6.79, "neighbours": 2, "spins": "parallel", "J_meV": -0.53}, {"pair": "Co–Co", "distance_Å": 6.84, "neighbours": 2, "spins": "opposed", "J_meV": -0.92}, {"pair": "Co–Co", "distance_Å": 8.75, "neighbours": 1, "spins": "opposed", "J_meV": -0.07}, {"pair": "Co–Co", "distance_Å": 8.78, "neighbours": 1, "spins": "opposed", "J_meV": -0.09}, {"pair": "Co–Co", "distance_Å": 9.16, "neighbours": 1, "spins": "opposed", "J_meV": -0.06}]}, "ground_state": {"method": "r²SCAN+U+rVV10", "program": "dft", "energy_above_hull_meV_per_atom": 82, "magnetic_order": "antiferromagnetic"}, "notes_on_the_results": {"notes": ["They are fitted to E = −Σ J e·e over pairs of unit vectors, so a positive J favours parallel spins. There are 13 couplings, out to 9.3 Å, which take in those of longer bonds. Of the couplings, 1 is too small to tell from none, and taken as none. The fit has no separate term for one bond within that reach, at 9.04 Å, so its coupling is either missing or taken in by others. The fit misses the energies by 0.01 meV per spin, where those energies span 4.9 meV per spin.", "All of one atom's couplings add up to: Co +4.02 meV. In such a sum each counts as positive where it favours this order. In the model, parallel spins lie 4.6 meV per spin above this order, with the structure held.", "In the model this order is stable against every small turn, so no spiral, canting or other order lies lower.", "The remaining notes are on the crystal's structure and ground state.", "The crystal's relaxation began in space group R-3 with 12 atoms in the primitive cell, and didn't keep that symmetry."]}, "run_times": {"this_property": ["r²SCAN+U+rVV10 single point, 22 runs (spin-polarised): from 18 s (24 atoms, 18 k-points) to 81 s (48 atoms, 8 k-points) on 16 vCPUs (Intel Xeon), summing to 15 min.", "UppASD, classical Heisenberg Monte Carlo temperature scan with the model's ground state and spin waves (4 spins and 30 couplings per cell, supercells of some thousands of spins): 25 s on 16 vCPUs (AMD EPYC).", "Together these used 4.1 vCPU-hours."]}}